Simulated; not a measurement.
{"title": "H₂O₂ breaking the Ge–Si dimer bond of (*Ge)(*Si)(*SiH)GeH, on Si₀.₅Ge₀.₅(100)-(2×1), with one H on each dimer atom, at site 5", "sort": "cleavage of a dimer bond", "process": "chemical etching, by neutral molecules or atoms in a vacuum, with no ions, light or solvent", "equation": "(*Ge)(*Si)(*SiH)GeH + H₂O₂(g) → (*Ge)(*Si)GeH(OH) + *SiH(OH)", "notation": "A star marks an atom that is bound to the rest of the solid, a dot a dangling bond, and (g) one molecule or atom in the gas.", "surface": "Si₀.₅Ge₀.₅(100)-(2×1), with one H on each dimer atom.", "molecules": ["H₂O₂, hydrogen peroxide"], "series": [{"series": "A molecule breaks one of a surface atom's bonds (the proton's relay: none; the surface: Si₀.₅Ge₀.₅(100)-(2×1), with one H on each dimer atom; the site: 5; the bond: to *SiH (a dimer bond); the atom's end groups: H; the atom's bonds to the solid: 3)", "what_changes": "the etchant", "here": "H₂O₂"}, {"series": "A molecule breaks one of a surface atom's bonds (the etchant: H₂O₂; the proton's relay: none; the surface: Si₀.₅Ge₀.₅(100)-(2×1), with one H on each dimer atom; the site: 5; the atom's end groups: H; the atom's bonds to the solid: 3; the kind of bond: one to the solid)", "what_changes": "the bond", "here": "to *SiH (a dimer bond)"}, {"series": "A molecule breaks one of a surface atom's bonds (the etchant: H₂O₂; the proton's relay: none; the atom's end groups: H; the atom's bonds to the solid: 3; the kind of bond: one to the solid)", "what_changes": "the surface and its site, and where an atom has unlike bonds the one that breaks", "here": "Si₀.₅Ge₀.₅(100)-(2×1), with one H on each dimer atom; site 5; (*Ge)(*Si)(*SiH)GeH; bond to *SiH (a dimer bond)"}], "method": {"slab": "The slab was cut from the bulk crystal, with 7 atomic layers and an H-capped back. The lowest 2 layers and their H are held. For this record DFT relaxed all but the 32 held atoms of the slab's 80 (Ge₂₈Si₂₈H₂₄), in a periodic cell of 11.07 by 11.07 Å at 90° (1.22 nm²) that is 25 Å high. The cell's sides and the held atoms' places were set beforehand, with our DFT code, another plane-wave PAW code.", "dft": "Plane-wave PAW DFT in VASP 6.6.1, with a cutoff of 500 eV, a 2×2 mesh of k-points shifted from Γ by 0.5 and 0.5 of a step, Gaussian smearing of 0.01 eV and a dipole correction. Each gas is one molecule in a box, at the same cutoff. The PAW datasets are VASP's Ge_GW, Ge_d, H_GW, O_GW_new and Si, whose projectors are applied in real space on slabs. Of an element's two, the one with the d shell as valence is for its atoms in the bonds that the search named, those that leave, those bound to N, O or F before the step, and a gas's. Structures were converged on r²SCAN+rVV10's own forces, to 0.03 eV/Å unless a doubt says otherwise, by our optimiser, in which a learned potential only chooses the next point. Each energy is then a single point from a fresh start, with its total moment held at a whole number. Where a closed shell on a slab had orbitals that polarise easily, or a narrow gap, a start with opposed moments was tried too, and a triplet if that won, if the gap was narrow or, in r²SCAN+rVV10, if one atom had filled and empty levels close together. A molecule with a small gap was tried at other total moments. Other methods began from r²SCAN+rVV10's moments, and on a slab kept an open shell's total. The lowest state is given, and that search can miss a lower one. The values in HSE06-D3(BJ), rev-vdW-DF2 and RPBE are such single points on r²SCAN+rVV10's structures, and not those methods' own minima or saddles. RPBE has no dispersion term, so can put a state that dispersion binds, as it does a large adsorbed molecule, far too high. Short launches in RPBE start each run, seed its spins, and print the charges of r²SCAN+rVV10's orbitals, which they then hold still. Their energies and forces, of which VASP can warn, aren't used. HSE06's exact exchange is on VASP's coarser grid (PRECFOCK = Fast), which by an estimate puts about 1% of such cases off by 0.02 to 0.05 eV, or over 10% of a small value.", "search": "Paths were searched with the potential PET-MAD (PET-MAD-S 1.6, learned from r²SCAN without spin), with D3(BJ) added. From 1 choice of reacting atoms it relaxed 80 poses with the bonds half made, tried to climb from 16 of them to saddles, and drove the bonds from 26 other starts, and found 0 paths. A path, or another reaction altogether, may exist. Beside those counts, a second search from 40 new starts, with another learned potential, offered DFT no further path. Paths that begin after some other reaction were refused. That was so for 1 of the first search's tries, so another reaction may come first. Products with no other broken bond were also sought from every side of the bond. In a further try DFT led the etchant to the bond along 2 open lines, which PET-MAD had helped to choose. On a line, one of the etchant's atoms was held near points 0.2 Å apart while the rest relaxed roughly, and was then let go. Saddles were sought freely from the humps of any line that ended as asked. Of 2 starts, none gave the step's new bonds with no other change, and 2 took the etchant to another atom or bond.", "zero_point_terms": "They are harmonic, from the vibrations of 12 atoms at and around the reacting bonds, with all the others held. DFT's are from central differences of 0.03 Å, which soften the turning of an X–H, so that a free H₂'s or HF's reads up to about 200i cm⁻¹. "}, "known_errors": ["Where 17 saddles from the same search were set against experiments, mostly for small molecules on silicon and metals, r²SCAN+rVV10's energy from the gas was off by 0.38 eV on average (70% of their mean size), and too low in 16. Against seven measured activation energies of eliminations from silanes, halodisilanes and germanes in the gas, r²SCAN+rVV10 with zero-point terms was off by 0.18 eV on average (8%), and missed our mark on the changes between like reactions (0.28 eV off, or about 100% of their mean size). On those molecules ωB97M-V (7%) and CCSD(T) (5%) met our marks. The highest step of one atom's removal didn't predict the measured activation energies of eight whole etches of Si and SiO₂, and missed our mark. Three of those, all by halogens or their atoms, had a stage for which no path to a stable product was found, and the other five were off by 0.8 eV on average (about 80%). These checks, and any counts of repeated searches, are from calculations in our DFT code, another code. The quickest 26 of 28 steps that were searched afresh in both codes had the same sort of outcome, though in one a search found only a part of the path. Their r²SCAN+rVV10 barriers and other energies differed by a mean 0.018 eV (under 2%), and by at most 0.05 eV but for two reaction energies (0.13 and 0.28 eV), whose searches probably found different products. The other 2 weren't compared.", "In a random 44 steps with a whole barrier, a harder search from another seed moved that by a mean 0.04 eV (3%), and lowered no highest saddle by over 0.05 eV, but in two it found only a barrier 0.3 or 0.5 eV (5 or 48%) higher. Of eight with a partial or stray path, it lowered one by 1.05 eV (75% of those barriers' mean). Of 11 with no barrier, it gave a saddle in one. ", "Energies are electronic ones, extrapolated to no smearing, with no zero-point, thermal or entropy terms and no spin–orbit coupling. They hold for this slab and coverage, and the slab's size wasn't varied for this case."], "doubts": ["In this step both of the molecule's halves form new bonds. A step in which one atom is taken and the rest escapes as a radical wasn't searched, and may be easier.", "The alloy is one random arrangement, with each layer half Ge and every dimer Si–Ge, whereas Ge gathers at a real face."], "reacting_bonds": {"mechanism_searched": "The reacting Ge atom gains OH, and the Si atom from which it parts gains OH.", "where_the_product's_search_began": "directly", "bonds_to_form": ["Ge54–O81", "Si55–O82"], "bonds_to_break": ["O81–O82", "Ge54–Si55"]}, "outcome": "No path for this step was found, so the barrier is unknown. The search ended thus: “The search with the potential found no path.” The product is the lowest that a separate search with the potential found, relaxed by DFT.", "values": [{"quantity": "barrier", "definition": "No path was found.", "eV": null}, {"quantity": "reaction energy", "definition": "The energy of the surface after the step less that of the reactants apart. It's negative where the step releases energy.", "eV": {"r²SCAN+rVV10": -4.68, "HSE06-D3(BJ)": -4.55, "rev-vdW-DF2": -4.41, "RPBE": -3.83}, "agreement": "The slab's 3 methods with dispersion agree on the sign, and span 0.27 eV, or 6% of r²SCAN+rVV10's value. RPBE, without dispersion, has the same sign as r²SCAN+rVV10.", "zero_point_term_to_add_eV": {"r²SCAN+rVV10": 0.06}}], "states": {"about": "All of these are r²SCAN+rVV10's, unless a key names another method. An atom's number is its place in the cell, and a bonded neighbour is any atom within about 1.3 times the sum of the covalent radii, which at a saddle can be a mere contact. Energies count from the surface before the step, with any arriving gas far away. Stiff vibrations are the harmonic ones above 1300 cm⁻¹, of the atoms around the reacting bonds alone. A slab's gap and edges are those of the whole thin slab at its k-points, surface states and underside included, so they aren't the material's own. Those points omit Γ, so they can overstate even the slab's gap, and serve only to compare states. Where a molecule has no bound empty level, its LUMO is a state of its box. The dipole is the whole cell's, and is positive where its positive end is on top. Bader's charges are left out where their basins were doubtful, and on a slab with covalent bonds between like atoms, where their signs can mislead. Hirshfeld's are on another scale, and are usually several times smaller. ", "in_order": [{"state": "the surface before the step", "is": "a minimum", "lengths_Å": {"Ge54–Si55": 2.46}, "stiff_vibrations_per_cm": [2058, 2155], "bonded_neighbours_Å": {"Ge54": "H78 1.54, Si43 2.40, Si55 2.46, Ge46 2.44", "Si55": "H79 1.49, Si47 2.35, Si48 2.36, Ge54 2.46"}, "hirshfeld_charges_e": {"Ge54": 0.06, "Si55": 0.07}, "gap_eV": {"r²SCAN+rVV10": 1.68, "HSE06-D3(BJ)": 2.07}, "band_edges_from_the_vacuum_eV": {"r²SCAN+rVV10": {"highest_filled": -5.06, "lowest_empty": -3.38}, "HSE06-D3(BJ)": {"highest_filled": -5.26, "lowest_empty": -3.19}}, "dipole_e_Å": 0.01}, {"state": "the arriving gas", "is": "a molecule of H₂O₂", "lengths_Å": {"O81–O82": 1.45}, "stiff_vibrations_per_cm": [1326, 1430, 3721, 3733], "bonded_neighbours_Å": {"O81": "H83 0.97, O82 1.45", "O82": "H84 0.97, O81 1.45"}, "hirshfeld_charges_e": {"O81": -0.16, "O82": -0.16}, "homo_lumo_gap_eV": {"r²SCAN+rVV10": 5.91, "HSE06-D3(BJ)": 7.35}}, {"state": "the surface after the step", "is": "a minimum", "energy_eV": -4.68, "lengths_Å": {"Ge54–O81": 1.83, "Si55–O82": 1.63, "O81–O82": 2.63, "Ge54–Si55": 4.41}, "stiff_vibrations_per_cm": [2036, 2156, 3249, 3801], "bonded_neighbours_Å": {"Ge54": "H78 1.55, O81 1.83, Si43 2.39, Ge46 2.44", "Si55": "H79 1.49, O82 1.63, Si47 2.36, Si48 2.37", "O81": "H83 0.96, Ge54 1.83", "O82": "H84 0.99, Si55 1.63"}, "hirshfeld_charges_e": {"Ge54": 0.22, "Si55": 0.22, "O81": -0.26, "O82": -0.31}, "gap_eV": {"r²SCAN+rVV10": 1.71, "HSE06-D3(BJ)": 2.11}, "band_edges_from_the_vacuum_eV": {"r²SCAN+rVV10": {"highest_filled": -5.06, "lowest_empty": -3.35}, "HSE06-D3(BJ)": {"highest_filled": -5.28, "lowest_empty": -3.18}}, "dipole_e_Å": 0.0}]}, "structures": {"about": "Positions in Å of the reacting groups and the atoms that hold them, with the vacuum along +z. The minima and saddles are r²SCAN+rVV10's. The slab is periodic in its plane, so two bonded atoms may be printed a cell apart.", "the surface before the step": "Si43 4.08 9.78 13.85; Ge46 1.29 6.99 13.94; Si47 -1.28 9.61 13.93; Si48 1.46 12.35 13.83; Ge54 2.27 8.88 15.13; Si55 0.51 10.59 15.08; H78 2.67 8.54 16.58; H79 0.17 11.00 16.47", "the surface after the step": "Si43 4.15 9.76 13.83; Ge46 1.29 6.93 13.94; Si47 -1.32 9.65 13.95; Si48 1.41 12.38 13.85; Ge54 2.99 8.16 15.18; Si55 -0.15 11.25 15.23; H78 4.01 7.14 15.73; H79 -1.18 12.29 15.55; O81 2.37 8.99 16.69; O82 0.43 10.76 16.67; H83 2.32 8.37 17.43; H84 1.16 10.09 16.69"}, "run_times": ["search for the step's paths with the learned potential PET-MAD and D3(BJ), 2 runs (84 atoms): 1,801 to 4,607 s each on 16 vCPUs (AMD EPYC, Intel Xeon).", "starts for a second search with the learned potential PET-MAD and D3(BJ), 2 runs (84 atoms): 206 to 311 s each on 8 vCPUs (AMD EPYC, Intel Xeon).", "searches for saddles and their ends with a learned potential, and not DFT, 2 runs (84 atoms): 134 to 230 s each on one shared H100.", "search for the lowest product with the learned potential PET-MAD and D3(BJ) (84 atoms): 331 s on 16 vCPUs (AMD EPYC).", "r²SCAN+rVV10 relaxation in VASP, with the learned potential PET-MAD choosing the steps, 9 runs (80 to 84 atoms): 278 to 970 s each on 32 vCPUs (AMD EPYC, Intel Xeon).", "r²SCAN+rVV10 single point in VASP, after a rough start in RPBE, 12 runs (80 to 84 atoms): 223 to 1,084 s each on 32 vCPUs (AMD EPYC, Intel Xeon).", "r²SCAN+rVV10 relaxation of a molecule in VASP, with the learned potential PET-MAD choosing the steps (4 atoms): 272 s on 8 vCPUs (AMD EPYC).", "r²SCAN+rVV10 single point of a molecule in VASP, after a rough start in RPBE (4 atoms): 99 s on 8 vCPUs (AMD EPYC).", "rev-vdW-DF2 single point of a molecule in VASP, after a rough start in RPBE (4 atoms): 37 s on 8 vCPUs (AMD EPYC).", "RPBE single point of a molecule in VASP, after a rough start in RPBE (4 atoms): 22 s on 8 vCPUs (AMD EPYC).", "HSE06-D3(BJ) single point of a molecule in VASP, after a rough start in RPBE (4 atoms): 30 s on 8 vCPUs (AMD EPYC).", "rev-vdW-DF2 single point in VASP, after a rough start in RPBE, 5 runs (80 to 84 atoms): 285 to 699 s each on 16 vCPUs (AMD EPYC, Intel Xeon).", "RPBE single point in VASP, after a rough start in RPBE, 5 runs (80 to 84 atoms): 142 to 830 s each on 16 vCPUs (AMD EPYC, Intel Xeon).", "HSE06-D3(BJ) single point in VASP, after a rough start in RPBE, 5 runs (80 to 84 atoms): 1,075 to 7,692 s each on 32 vCPUs (AMD EPYC, Intel Xeon).", "r²SCAN+rVV10 force constants by finite differences in VASP, 5 runs (80 to 84 atoms): 3,660 to 12,601 s each on 32 vCPUs (AMD EPYC, Intel Xeon).", "r²SCAN+rVV10 force constants by finite differences in VASP (4 atoms): 442 s on 8 vCPUs (AMD EPYC).", "r²SCAN+rVV10 search for saddles and their ends in VASP, with the learned potential PET-MAD choosing the steps (84 atoms): 9,678 s on 32 vCPUs (AMD EPYC).", "search for open lines to the bond with the learned potential PET-MAD and D3(BJ) (84 atoms): 450 s on 16 vCPUs (Intel Xeon).", "r²SCAN+rVV10 search for a direct attack in VASP, with the learned potential PET-MAD choosing the steps, 2 runs (84 atoms): 4,588 to 6,061 s each on 32 vCPUs (Intel Xeon).", "search for an intact product with the learned potential PET-MAD and D3(BJ) (84 atoms): 448 s on 16 vCPUs (AMD EPYC)."]}